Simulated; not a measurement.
{"formula": "Y2MgCu2", "space_group": "P4/mbm", "property": "thermal expansion", "method": {"name": "the quasi-harmonic approximation to first order (Grüneisen's relation), by finite displacements in r²SCAN", "program": "The DFT code for the forces and stresses, with our own scripts for the phonons and their sums", "known_error": "In our test of r²SCAN on 24 metals, mostly elements, the mean coefficient near 300 K was typically 10% from the measured one, and nine in ten were within 27%, while along an axis r²SCAN and PBEsol differed by up to 7 × 10⁻⁶/K in seven metals, and by 17 in a layered one."}, "notes": ["The phonons are frozen waves at 2 special wavevectors, in supercells of up to 60 atoms, with the crystal pulled and pushed by up to 0.8%.", "The modes and the stiffness are kept as at 0 K, so above 300 K a real crystal's coefficient usually rises further than these do.", "The full quasi-harmonic approximation, which lets the crystal soften as it swells, is no surer than the first order. Here the full approximation takes each frequency as a straight line in the strain. In our test on seven cubic crystals, a fifth to a third of its rise over the first-order value came from that simplification.", "In our test, a finer set of wavevectors typically moved the Grüneisen parameter of a group of modes by under 0.1, but by up to 0.4, and its mean frequency by up to 6%.", "The listed modes are at the volume of 0 K, and their Grüneisen parameters are for pressure from all sides. A single mode's is less sure than a group's, above all at a low frequency.", "In a metal the axes are much less sure than their mean.", "Left out are defects, melting and other changes of phase, and any anharmonicity beyond the modes' shift with strain.", "A mean coefficient is over the directions, and at one temperature unless a range is named. The bulk moduli are Reuss's bound. Those at 0 and 300 K are the static lattice's at those temperatures' volumes, so they have only the softening that comes from swelling. The modes are grouped by frequency, and their Grüneisen parameters are weighted by heat capacity. Those, the thermal pressures and any compliances are at the volume of 0 K with zero-point motion, and the mean coefficient is the thermal pressure over three times the modulus there.", "Wavevectors q are in the reciprocal axes of the conventional cell."], "caution": "Some of these results are doubtful; see the notes after them.", "structure": {"cell": {"a": 7.625, "c": 3.71}, "sites": [["Y", "4g", 0.1712, 0.6712, 0], ["Mg", "2b", 0, 0, 0.5], ["Cu", "4h", 0.379, 0.879, 0.5]], "relaxed_in": "r²SCAN", "starting_structure": "a measured one from the Crystallography Open Database"}, "values": {"mean_linear_expansion_at_300_K_1e-6_per_K": 13.7, "expansion_by_axis_at_300_K_1e-6_per_K": {"a": 7.6, "b": 7.6, "c": 26}, "thermal_pressure_by_axis_at_300_K_MPa_per_K": {"a": 2.5, "b": 2.5, "c": 2.9}, "compliances_at_0_K_per_TPa": {"S11 + S12": 13.5, "S13": -8.78, "S33": 23.7}, "mean_linear_expansion_by_temperature_1e-6_per_K": {"100 K": 10.0, "200 K": 12.9, "300 K": 13.7, "400 K": 14.0, "500 K": 14.2, "700 K": 14.5, "1000 K": null, "1300 K": null}, "mean_linear_expansion_from_300_to_1000_K_1e-6_per_K": null, "fully_quasi_harmonic_expansion_at_300_K_1e-6_per_K": 14.5, "electrons_part_of_expansion_1e-6_per_K": 0.3, "mean_gruneisen_parameter_at_300_K": 1.39, "mean_frequency_by_third_of_the_modes_cm-1": {"lowest": 81, "middle": 131, "highest": 185}, "gruneisen_parameter_by_third_of_the_modes": {"lowest": 0.9, "middle": 1.6, "highest": 1.7}, "part_of_mean_expansion_by_third_of_the_modes_1e-6_per_K": {"lowest": 3.0, "middle": 5.1, "highest": 5.2}, "thermal_pressure_at_300_K_MPa_per_K": 2.6, "zero_point_swelling_percent_of_volume": 0.43, "volume_at_300_K_Å3_per_atom": 21.85, "density_at_300_K_g_per_cm3": 5.0, "static_bulk_modulus_GPa": 65, "bulk_modulus_at_0_K_GPa": 64, "bulk_modulus_at_300_K_GPa": 62, "heat_capacity_at_constant_pressure_at_300_K_J_per_K_mol_atoms": 25.1, "specific_heat_at_300_K_J_per_g_K": 0.381, "electrons_part_of_heat_capacity_J_per_K_mol_atoms": 0.7, "calculated_wavevectors": [{"at": "X", "percent_of_zone": 33.3, "modes_as_cm-1_and_gruneisen_parameter": [[47, 1.1], [47, 1.1], [50, 1.0], [50, 1.0], [67, 1.0], [67, 1.0], [82, 1.5], [82, 1.5], [106, 1.3], [106, 1.3], [110, 1.5], [110, 1.5], [124, 1.5], [124, 1.5], [135, 1.6], [135, 1.6], [141, 1.6], [141, 1.6], [149, 1.9], [149, 1.9], [153, 1.8], [153, 1.8], [168, 1.8], [168, 1.8], [197, 1.02], [197, 1.02], [207, 1.69], [207, 1.69], [209, 1.66], [209, 1.66]]}, {"at": "q = (1/2, 0, 1/3)", "percent_of_zone": 66.7, "modes_as_cm-1_and_gruneisen_parameter": [[59, 0.3], [59, 0.3], [82, 0.5], [82, 0.5], [91, 0.9], [91, 0.9], [93, 1.0], [93, 1.0], [107, 1.2], [107, 1.2], [115, 1.4], [115, 1.4], [118, 1.3], [118, 1.3], [132, 1.6], [132, 1.6], [141, 1.8], [141, 1.8], [148, 1.7], [148, 1.7], [159, 2.0], [159, 2.0], [168, 1.8], [168, 1.8], [178, 1.51], [178, 1.51], [206, 1.65], [206, 1.65], [208, 1.66], [208, 1.66]]}]}, "measured": ["Measured: volume 21.76 Å³/atom (diffraction)."], "ground_state": {"method": "r²SCAN", "program": "dft", "energy_above_hull_meV_per_atom": 0, "magnetic_order": "none"}, "notes_on_the_results": {"notes": ["The wavevectors were chosen by the learned potentials PET-OMAD and PET-MAD, which give 13.2 and 13.4 × 10⁻⁶/K for the mean coefficient at 300 K, on structures that the potentials relaxed and DFT didn't. In our tests such a set typically missed a denser one's mean coefficient by 1%, and one time in ten by 4%, and an axis by three times as much.", "By 1000 K its length along an axis has changed by over 1.7%, beyond which this first-order theory isn't trusted. At face value, and if the crystal stays solid, its mean coefficients in 10⁻⁶/K are 14.8 at 1000 K, 15.1 at 1300 K and an average of 14.4 from 300 to 1000 K, none of which is counted as a result.", "No mode at these wavevectors has a negative Grüneisen parameter.", "In DFT the crystal has no imaginary mode at the wavevectors that were calculated for these numbers, near the volume that zero-point motion gives it. The electrons are smeared by 0.25 eV, which can hide an instability that comes from states near the Fermi level. The crystal is stable throughout the zone in the learned potentials PET-OMAD, PET-MAD and PET-OMat, on structures that the potentials relaxed and DFT didn't.", "A separate calculation of its harmonic spectrum, by frozen waves, found no imaginary mode at its own wavevectors."]}, "run_times": {"this_property": ["The learned potential PET-OMAD, relaxation, and quasi-harmonic phonons in supercells (10-atom unit cell): 85 s on 4 vCPUs (Intel Xeon).", "The learned potential PET-MAD, relaxation, and quasi-harmonic phonons in supercells (10-atom unit cell): 1.7 min on 4 vCPUs (Intel Xeon).", "The learned potential PET-OMat, relaxation, and quasi-harmonic phonons in supercells (10-atom unit cell): 84 s on 4 vCPUs (Intel Xeon).", "r²SCAN single point, 14 runs (10 atoms, 256 k-points, spin-polarised): 63 s to 2.5 min each on 4 vCPUs (Intel Xeon), summing to 22 min.", "r²SCAN single point, 36 runs (spin-polarised): from 54 s (20 atoms, 72 k-points) to 9.8 min (60 atoms, 24 k-points) on 16 vCPUs, summing to 2.2 h.", "Together these used 37 vCPU-hours."]}}